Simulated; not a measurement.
{"formula": "Pd9AlSn2", "space_group": "P4/mmm", "property": "Mössbauer parameters", "of": {"nucleus": "119Sn"}, "method": {"name": "r²SCAN", "program": "dft", "known_error": "In our tests its isomer shifts missed 27 measured ones by 0.12 mm/s on average, and its splittings were typically a quarter off, and too large for tin(II)."}, "notes": ["The parameters are for atoms at rest. Velocities are for the γ ray of 23.87 keV. The splitting has the sign of eQVzz, for the excited level's tabulated quadrupole moment Q of −132 mb (Stone, IAEA, INDC(NDS)-0833, 2021).", "The isomer shift is against CaSnO₃ or SnO₂, from the density at the nucleus by a straight line that is fitted to the measured shifts of 27 sites. How well it ranks similar crystals hasn't been tested.", "Spin–orbit coupling is left out, which can move the gradients at and beside Sn. In our tests it moved some heavy elements' by next to nothing, and Bi's in Bi₂Se₃ by over half."], "structure": {"cell": {"a": 3.967, "c": 11.836}, "sites": [["Pd", "1a", 0, 0, 0], ["Pd", "2e", 0, 0.5, 0.5], ["Pd", "2g", 0, 0, 0.3299], ["Pd", "4i", 0, 0.5, 0.158], ["Al", "1c", 0.5, 0.5, 0], ["Sn", "2h", 0.5, 0.5, 0.3282]], "relaxed_in": "r²SCAN", "starting_structure": "a calculated one from the Alexandria database"}, "values": {"sites": {"Sn": {"isomer_shift_mm_per_s": 1.7, "quadrupole_splitting_mm_per_s": -0.06, "Vzz_1e21_V_per_m2": 0.78, "asymmetry": 0, "Vzz_axis": "along c"}}}, "ground_state": {"method": "r²SCAN", "program": "dft", "energy_above_hull_meV_per_atom": 23, "magnetic_order": "none"}, "notes_on_the_results": {"notes": ["At Sn, a coarser mesh of k-points changes the quadrupole splitting by 0.01 mm/s.", "By Löwdin's projections, Sn's valence shell holds 1.42 s and 2.47 p electrons, of which the p orbital along the axis of Vzz holds 0.82 electrons, and the two across it 0.83 each on average. These counts move charge from anions to cations, so they compare only between sites with like neighbours, and to about 0.03 electron. In our tests an imbalance of under 0.2 electron followed the gradient poorly. In a few test crystals an s electron was worth about +3.6 mm/s of shift, and a p electron −0.4."]}, "run_times": {"this_property": ["r²SCAN single point with electric field gradients (12 atoms, 1,014 k-points): 14 s on 16 vCPUs (AMD EPYC).", "r²SCAN single point with electric field gradients (12 atoms, 486 k-points): 30 s on 4 vCPUs (Intel Xeon).", "r²SCAN single point (12 atoms, 486 k-points): 33 s on 4 vCPUs (AMD EPYC).", "Together these used 7.9 vCPU-minutes."]}}